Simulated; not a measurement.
{"formula": "Mg3SeS2", "space_group": "Immm", "property": "point defect", "of": {"defect": "V on Mg's site", "site": ["Mg", "4i", 0, 0, 0.3254]}, "method": {"name": "r²SCAN supercell at one k-point, searched from several starting structures in PBEsol, corrected for its size, and set against HSE06's band edges", "program": "VASP 6.6.1, with our DFT code for the band edges and the permittivity, and pydefect 0.10.1 for the correction", "known_error": "Twenty-nine levels of Ti to Cu, nearly all in tetrahedral semiconductors, were 0.2 eV from measured ones on average, but both in gaps of over 3.5 eV were 0.8 too high; formation energies were 0.5 eV off for Schottky and Frenkel pairs, nearly all in halides, and a like calculation of neutral oxygen vacancies was 0.8 eV off."}, "notes": ["Aligned by the mean electrostatic potential, HSE06's valence-band top lies 0.37 eV below r²SCAN's, and its conduction-band bottom 0.08 eV below r²SCAN's, whose gap is 2.93 eV with the supercell's settings. Unless it is said below, a deep level stays put while those edges move, so its depth changes by that edge's shift.", "The remaining notes are on the crystal's structure and ground state.", "The gap in r²SCAN is typically 20 to 30% too narrow, by our tests."], "caution": "Some of these results are doubtful; see the notes after them.", "values": {"host_band_gap_eV": 3.22, "stable_charges": [2, 1, 0], "transition_levels": [{"charges": "+2/+1", "above_valence_band_eV": 0.15, "below_conduction_band_eV": 3.07}, {"charges": "+1/0", "above_valence_band_eV": 1.11, "below_conduction_band_eV": 2.11}], "formation_energy_with_fermi_level_at_valence_band_top_eV": {"+3": -0.69, "+2": -0.95, "+1": -0.81, "0": 0.31, "-1": 4.25}, "formation_energy_with_fermi_level_in_mid_gap_eV": 0.31, "growth_for_these_energies": {"favours_the_defect": "most", "chemical_potentials_from_elements_at_0_K_eV": {"V": 0.0, "Mg": -0.71}, "in_equilibrium_with": ["the phases into which the crystal would decompose, in its place", "solid MgS from the Materials Project", "solid VS from the Materials Project"]}, "unpaired_electrons": {"+2": 1, "+1": 2, "0": 3}, "capture_of_a_carrier": {"charge_before": 1, "captures": "electron", "zero_phonon_line_eV": 2.11, "relaxation_energy_eV": 0.47, "mean_phonon_energy_meV": 36, "huang_rhys_factor": 12.9, "classical_barrier_to_nonradiative_capture_eV": 1.42, "emission_peak_if_radiative_eV": 1.64, "emission_width_at_300_K_eV": 0.4}}, "structure": {"cell": {"a": 3.74, "b": 5.302, "c": 11.236}, "sites": [["Mg", "2a", 0, 0, 0], ["Mg", "4i", 0, 0, 0.3254], ["Se", "2d", 0.5, 0, 0.5], ["S", "4j", 0.5, 0, 0.1665]], "relaxed_in": "r²SCAN", "starting_structure": "a calculated one from the Alexandria database"}, "ground_state": {"method": "r²SCAN", "program": "our DFT code", "energy_above_hull_meV_per_atom": 15, "magnetic_order": "none"}, "notes_on_the_results": {"notes": ["Charges from +3 to −1 were calculated, in a supercell of 54 atoms whose images lie 11.2 Å apart. There, at one mean-value k-point, away from Γ, VASP relaxed 29 defect structures with PBEsol, and then, with r²SCAN, the best at each charge that the defect held. A relaxation stops, often at its first step in the second functional, once it is predicted to gain under 4 meV more in the first or 8 meV in the second, and that gain is counted. One that runs out of steps may have up to 50 meV left. The size correction (after Kumagai and Oba) uses a static permittivity of 15.5 to 17.0 by axis. Of two sites it is on the one that is lowest at a charge of +3, by 0.19 eV in PBEsol. Its other charges were started only there, and on another site its levels may differ.", "At a charge of +2, with one unpaired electron and 81% of the atoms' spin on one V, it has 4 S at 2.34 to 2.52 Å and 2 Se at 2.61 to 2.66 Å, where Mg had 4 S at 2.59 to 2.65 Å and 2 Se at 2.71 Å. At a charge of +1, with two unpaired electrons and 93% of the atoms' spin on one V, it has 4 S at 2.47 to 2.55 Å and 2 Se at 2.62 Å, where Mg had 4 S at 2.59 to 2.65 Å and 2 Se at 2.71 Å. At a charge of 0, with three unpaired electrons and 98% of the atoms' spin on one V, it has 4 S at 2.58 to 2.62 Å and 2 Se at 2.68 Å, where Mg had 4 S at 2.59 to 2.65 Å and 2 Se at 2.71 Å.", "These energies put the crystal 15 meV per atom above its competing phases of other formulas, which is within the functional's error, so it is taken as level with them, which narrows the chemical potentials' range or fixes them.", "At a charge of +1 the defect can capture an electron from the conduction-band bottom, which frees 2.11 eV. The atoms then move, by 1.3 amu^½ Å in mass-weighted distance, and give 0.47 eV to phonons, so the emission peaks at 1.64 eV. Of that relaxation, 0.26 eV is the correction for the cell's size, mostly for the ions' polarisation beyond it. The motion and its forces are only those within the cell. By the forces that set off that motion, the phonons' mean energy is 36 meV, and so the Huang–Rhys factor is 13. That makes the band 0.31 eV wide at half its height in the cold, and 0.40 eV at 300 K. The two states' parabolas cross 1.4 eV up, which is the classical barrier to capture without light. Any error in HSE06's gap passes into these energies. Stiff modes rule the phonons' mean energy, so the Huang–Rhys factor is a lower bound. This isn't the light of a transition within V's own d or f shells, which wasn't calculated. In our tests in GaN, this method's emission peaks were 0.15 to 0.9 eV too low.", "Where V has a partly filled d or f shell, its levels are less sure, since r²SCAN misplaces such a shell. That near the valence-band top, and at so high a charge, (+2/+1) may not lie in the gap at all, given the error of the correction for the cell's size.", "With the Fermi level less than 0.81 eV above the valence-band top its energy is below zero, so it would form until it had pushed the Fermi level back.", "At a charge of +3, where it isn't stable, the last carriers may be the band's own, which only so small a cell holds near the defect. The level (+2/+1) lies inside r²SCAN's own valence band, and would leave the gap if it moved with that edge to HSE06's. Only the nearest neighbours are listed, so longer bonds may be left out. HSE06 often makes so wide a gap too narrow, by a few tenths of an eV or, in the widest, by over 2 eV, so levels may lie further from one edge or both than is given, and one just inside the true gap may be missed. The edges' error also passes into the formation energies of charged states, and of those with a shallow or localised carrier."]}, "run_times": {"this_property": ["Our DFT code, r²SCAN single point (6 atoms, 72 k-points): 7 s on 4 vCPUs (AMD EPYC).", "Our DFT code, HSE06 single point with band energies (6 atoms, 72 k-points, bands at 1 k-point): 22 s on 16 vCPUs (AMD EPYC).", "Our DFT code, r²SCAN single point with band energies (6 atoms, 243 k-points, bands at 4 k-points): 10 s on 4 vCPUs (AMD EPYC).", "Our DFT code, r²SCAN DFPT Γ-point phonons, permittivity and Born charges with their ground state (6 atoms, 135 k-points, further k-points of its own for the field's response): 13 s on 16 vCPUs (AMD EPYC).", "pydefect, finite-size charge corrections, 30 runs: 2 to 4 s each on 4 vCPUs, summing to 76 s.", "Its runs, timed or not, include those on the perfect crystal, and any on an element, but not those behind its hull of competing phases."]}}